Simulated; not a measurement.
{"formula": "RaZnCm2S5", "space_group": "I4/mcm", "property": "magnetocrystalline anisotropy and orbital moments", "method": {"name": "r²SCAN with spin–orbit coupling, in the projected form, self-consistently, without the spins' canting", "program": "dft", "known_error": "On insulators with first-row d³ or high-spin d⁵ ions in our tests, it missed the measured anisotropy by up to 0.35 meV per magnetic atom. On eight of those in the DFT code, second variation missed by up to 0.13 meV, which was half of that crystal's measured value, and gave the wrong sign for one with a tiny anisotropy. r²SCAN has no unique form for spins that can tilt. On 60 random magnets with small cells, in the DFT code but with older PAW data and coarser k-meshes, the spin–orbit part in its multicollinear form, which we trust less, differed from the projected form's by a median of 21%, and had the other sign for 6."}, "notes": ["These values belong to the calculated collinear order, which may well not be the real one, and another order would have others.", "The anisotropy is for 0 K, and includes the dipolar energy.", "The remaining notes are on the crystal's structure and ground state.", "Nearly all the compounds of Cm and Ra from which the hull is built are copies of like elements' compounds, so a missing competing phase is likelier than usual.", "The gap in r²SCAN is typically 20 to 30% too narrow, by our tests.", "r²SCAN can choose the wrong magnetic order, or give one to a crystal that really has none."], "values": {"anisotropy_constant_MJ_per_m3": 0.68, "anisotropy_energy_meV_per_magnetic_atom": 0.45, "easy_axis": "c", "direction_is_clear_of_the_known_error": true}, "structure": {"cell": {"a": 7.856, "c": 13.684}, "sites": [["Ra", "4a", 0, 0, 0.25], ["Zn", "4b", 0, 0.5, 0.25], ["Cm", "8h", 0.1627, 0.6627, 0], ["S", "4c", 0, 0, 0], ["S", "16l", 0.1472, 0.6472, 0.3684]], "relaxed_in": "r²SCAN", "starting_structure": "a guess, made by putting other elements into another crystal's structure, with its cell estimated from like compounds, by learned potentials and a fit to DFT's volumes"}, "ground_state": {"method": "r²SCAN", "program": "dft", "energy_above_hull_meV_per_atom": 24, "magnetic_order": "antiferromagnetic"}, "notes_on_the_results": {"notes": ["In the calculated order, spins are parallel out to 3.62 Å, and opposed in all of the Cm–Cm pairs at 4.16 Å and in none at 5.88 Å. The real crystal's pattern can be another.", "The anisotropy is from self-consistent runs with spin–orbit coupling, which is too strong in a 5f shell for second variation. In r²SCAN, without the coupling, the spin moments within atomic spheres are Cm ±6.70 μB. Without spin–orbit coupling, and on a rough k-mesh, the gap is about 1.9 eV. With the coupling, the narrowest in the self-consistent runs is 1.78 eV.", "The easy axis is c. Spins at right angles to it, along [110], cost 0.45 meV per magnetic atom more, so K = 0.68 MJ/m³. Within the plane, [110] is easier than a by 0.04 meV per magnetic atom.", "The half-filled 5f shell's orbital moment isn't found here, so no magnetisation, anisotropy field or hardness is given. None of our tests had such a shell.", "The dipolar part is summed over the spin density of the run without spin–orbit coupling. It leaves out each atom's field on itself, taking an atom to be all the points that lie nearest to it.", "In its projected form, r²SCAN sees the spin density only along the direction that is being tested, so a tilt of the spins away from that direction has no exchange field. Symmetry lets the spins cant when they lie along some of these directions. The projected form leaves out the energy of that canting, which can exceed the whole anisotropy, and reverse its sign.", "The finest k-mesh has 75 points, with a smearing of 0.05 eV. The directions are compared by their free energies at that smearing. The PAW data and the cutoff, of 528 eV, are the defaults of the DFT code."]}, "run_times": {"this_property": ["r²SCAN single point (18 atoms, 3×3×3 k-mesh, spin-polarised): 15 s on 16 vCPUs (Intel Xeon).", "NumPy and SciPy, dipolar sum over the spin density: 14 s on 16 vCPUs (Intel Xeon).", "r²SCAN single point with force-theorem magnetic anisotropy, continued from the converged state (18 atoms, 3×3×3 k-mesh, spin-polarised): 58 s on 16 vCPUs (Intel Xeon).", "r²SCAN+SOC single point, 6 runs (18 atoms, non-collinear): from 32 s (3×3×3 k-mesh) to 1.9 min (75 k-points) on 16 vCPUs (Intel Xeon), summing to 7.0 min.", "Together these used 2.2 vCPU-hours."]}}